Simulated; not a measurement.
{"formula": "BaErCuSe3", "space_group": "Cmcm", "property": "electric field gradients and quadrupole couplings", "method": {"name": "r²SCAN+rVV10", "program": "our DFT code", "known_error": "In our tests on 74 crystals, 83 quadrupole couplings of various elements lay typically 10% from the measured ones, and within 25% four times in five, though small ones can be far off."}, "notes": ["The gradients are for atoms at rest. Vzz is the tensor's principal value of largest size. A coupling is the size of eQVzz/h, for the isotope's tabulated quadrupole moment Q (Stone, IAEA, INDC(NDS)-0833, 2021). A site's number counts its element's sites in the structure's order.", "Any hyperfine field from the 4f moments of Er is left out.", "The remaining notes are on the crystal's structure and ground state.", "Er is calculated as trivalent, with its 4f electrons held in the core, so their moment and levels are left out. Its PAW file is pslibrary's, regenerated with an added f projector that was set by agreement with VASP.", "r²SCAN+rVV10 puts Cu's and Ag's filled d levels too high, so such a compound's gap is typically 0.6 to 1.1 eV too narrow, and can close."], "caution": "Some of these results are doubtful; see the notes after them.", "structure": {"cell": {"a": 4.121, "b": 13.897, "c": 10.49}, "sites": [["Ba", "4c", 0, 0.2536, 0.25], ["Er", "4a", 0, 0, 0], ["Cu", "4c", 0, 0.5329, 0.25], ["Se", "4c", 0, 0.9325, 0.25], ["Se", "8f", 0, 0.366, 0.5594]], "relaxed_in": "r²SCAN+rVV10", "starting_structure": "a calculated one from the Open Quantum Materials Database"}, "values": {"sites": {"Ba": {"Vzz_1e21_V_per_m2": -1.32, "asymmetry": 0.89, "isotope": "137Ba", "quadrupole_coupling_size_MHz": 7.56, "highest_NQR_line_MHz": 4.25}, "Er": {"Vzz_1e21_V_per_m2": null}, "Cu": {"Vzz_1e21_V_per_m2": -0.95, "asymmetry": 0.75, "Vzz_axis": "along c", "isotope": "63Cu", "quadrupole_coupling_size_MHz": 5.06, "highest_NQR_line_MHz": 2.76}, "Se1": {"Vzz_1e21_V_per_m2": -8.39, "asymmetry": 0.89}, "Se2": {"Vzz_1e21_V_per_m2": 8.86, "asymmetry": 0.11}}}, "ground_state": {"method": "r²SCAN+rVV10", "program": "our DFT code", "energy_above_hull_meV_per_atom": 0, "magnetic_order_without_4f_moments": "none"}, "notes_on_the_results": {"notes": ["In 10²¹ V/m², Vzz comes out as +2.39 (asymmetry 0.47) at Er. That isn't given as a value, since the 4f electrons are frozen as a round shell, which leaves out their own gradient.", "By Löwdin's projections, Cu's d orbitals hold 9.80 electrons, and dxy + dx²−y² − (dxz + dyz)/2 − dz² is +0.01, with z along the axis of Vzz. These counts move charge from anions to cations, so they compare only between sites with like neighbours, and to about 0.03 electron. A positive imbalance makes Vzz more positive, but uneven p orbitals, which aren't counted, often outweigh it.", "Where the asymmetry is near 1, Vzz's sign and axis say little."]}, "run_times": {"this_property": ["Our DFT code, r²SCAN+rVV10 single point with electric field gradients (12 atoms, 144 k-points): 41 s on 4 vCPUs (AMD EPYC).", "Our DFT code, r²SCAN+rVV10 single point (12 atoms, 144 k-points): 53 s on 4 vCPUs (AMD EPYC).", "Together these used 6.3 vCPU-minutes."]}}